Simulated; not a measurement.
{"step": "acac* → CH3C(CH)O* + CH3CO*", "abbreviations": {"acac": "acetylacetonate, C5H7O2"}, "face": "Ru(10-15)", "about": "Part of a network of reactions for the thermal atomic layer deposition of Ru on itself. The slab was cut from the crystal at rev-vdW-DF2's lattice (a = 2.711, c = 4.276 Å), and is 7.2 Å thick, with its lowest 50% of atoms held. It has narrow (0001) terraces, between steps of both close-packed sorts. In rev-vdW-DF2's tests of this slab with Cl, CO and an adatom, a finer k-mesh than the energies' moved an energy of adsorption by up to 0.01 eV (0.6%), a wider cell (where the site was the same) by 0.01 eV (0.6%), and more held layers by 0.13 eV (7.0%), where the percentages are of those energies' mean size.", "method": "Plane-wave PAW DFT in our DFT code. rev-vdW-DF2 made the structures and vibrations, from starts that learned potentials proposed, and r²SCAN+rVV10, optB88-vdW and RPBE are single points on those structures. optB88-vdW is close kin to rev-vdW-DF2, so their agreement shows little, and RPBE has no dispersion, so it binds large fragments too weakly. A star marks what is adsorbed. Each fragment is alone in its cell on a clean face, where a film that grows is crowded and rough. Energies are electronic, with no zero-point energy unless they say so. The slab is Ru80, with its lowest 40 atoms held, in a cell of 1.35 nm² by 25 Å, with a dipole correction. Its k-mesh is 2×2 shifted for structures and 3×3 for energies, which are extrapolated from a Gaussian smearing of 0.2 eV. Each energy had a search for lower electronic states. rev-vdW-DF2's also tested for a magnet, and the other methods have spin only where it found one. Wavenumbers are with the slab held still, so by the reduced mass the stretch of a bond to one of its atoms is too low, by up to about half where that atom is much the lighter. Reactants and products are each at their lowest found, and apart, from runs that aren't among those timed here. Atoms count as bonded within 1.22 times the sum of their covalent radii plus 0.1 Å, and hollows of different stacking aren't told apart.", "search": "The learned potential PET-MAD began 18 scans and 40 guesses with the bonds half made, and refined the lowest, which it also tried at 24 other places. Another learned potential climbed from 32 copies of the lowest tops. DFT tried 3 of the lowest paths, and a lower one may exist. Moves between sites and conformers are taken to be faster than the step. One calculator jumped between all these structures, which is the likely cause of any warning on its trajectory's energy.", "known_errors": ["Against 15 barriers of small molecules on Ru, Rh, Ir and NiAl, derived from measurements (three are those of functionals that match molecular beams, one of them RPBE), the mean absolute error was 0.41 eV (46% of the mean size) in rev-vdW-DF2, 0.50 (55%) in r²SCAN+rVV10, 0.35 (39%) in optB88-vdW and 0.16 (18%) in RPBE. On average rev-vdW-DF2 put the 7 from the gas 0.56 eV (77%) too low, the 5 splittings on the surface 0.29 eV (31%) too low and the 3 recombinations 0.28 eV (22%) too high. In rev-vdW-DF2, 29 differences between them of over 0.2 eV (0.87 on average) were 58% off, and 86% had the right sign. So rev-vdW-DF2 missed our pass mark (0.2 eV and 25%, with differences under 50% off and 85% right in sign). RPBE met it. Trends between faces are barely tested. No measured case had a halogen, a precursor or a large ligand, or was on Mo or a silicide.", "A random 162 steps were searched again on PET-MAD alone, about three times as hard and from another seed. In rev-vdW-DF2 its top was over 0.1 eV lower (about 14% of a typical barrier) in 24, and that much higher in 11. Only 10 of the lower ones were converged saddles that lead to the products, and those were at most 0.5 eV lower.", "As a test of the program alone, VASP made r²SCAN+rVV10 single points on the same structures for 1099 steps of smaller fragments without spin. Its barriers differed from our DFT code's by a mean 0.004 eV (0.6% of their mean size), and by at most 0.03."], "outcome": "The top is a saddle that was converged on DFT's forces, with a negative curvature along its mode. DFT relaxations from its two sides gave the structures before and after it. Those could stop at 0.05 eV/Å, so either may be a shelf and no true minimum.", "top_above_the_reactants_eV": {"rev-vdW-DF2": 0.67, "r²SCAN+rVV10": 0.73, "optB88-vdW": 0.71, "RPBE": 0.64, "range": "0.09 eV, 13% of their mean size (0.06 eV without RPBE)"}, "reaction_energy_eV": {"rev-vdW-DF2": 0.04, "r²SCAN+rVV10": -0.02, "optB88-vdW": 0.14, "RPBE": 0.31, "range": "0.33 eV, 259% of their mean size (0.16 eV without RPBE)", "signs": "too near zero to tell"}, "rates": {"about": "By transition-state theory, at kT/h over the highest in free energy of the top and the two sides, with no tunnelling, diffusion or count of equivalent paths. Where two fragments meet, a constant is per site, and is to be multiplied by both coverages. The adsorbate's atoms vibrate harmonically on a rigid slab, with imaginary modes and those under 50 cm⁻¹ raised to that, which understates the entropy of what is loosely bound.", "°C": [200, 300, 400], "forward": {"rev-vdW-DF2_zero_point_change_to_the_top_eV": -0.06, "rev-vdW-DF2_prefactor_over_the_top_at_300_°C_per_s": "1.5e+13", "log10_rate_constant_per_s": {"rev-vdW-DF2": [6.5, 7.7, 8.6], "r²SCAN+rVV10": [6.0, 7.3, 8.2], "optB88-vdW": [6.2, 7.4, 8.3], "RPBE": [6.9, 8.1, 8.9], "range": [0.9, 0.8, 0.7], "range_without_RPBE": [0.5, 0.4, 0.4]}}, "backward": {"rev-vdW-DF2_zero_point_change_to_the_top_eV": 0.02, "rev-vdW-DF2_prefactor_over_the_top_at_300_°C_per_s": "1.4e+13", "log10_rate_constant_per_s": {"rev-vdW-DF2": [6.1, 7.4, 8.2], "r²SCAN+rVV10": [5.0, 6.4, 7.4], "optB88-vdW": [6.8, 8.0, 8.7], "RPBE": [9.4, 10.1, 10.6], "range": [4.4, 3.7, 3.2], "range_without_RPBE": [1.8, 1.6, 1.3]}}}, "in_rev-vdW-DF2": {"apart": {"acac*": "O to 1 Ru (×2); C to 1 Ru (×2)", "CH3CO*": "C to 2 Ru; O to 2 Ru", "CH3C(CH)O*": "C to 2 Ru; O to 2 Ru"}, "along_the_path": {"before": {"eV_against_the_top_on_the_structures_mesh": -0.68, "parting_C7–C9_Å": 1.45, "bonded": "O to 1 Ru (×2); C to 1 Ru (×2)"}, "top": {"eV_against_the_top_on_the_structures_mesh": 0.0, "parting_C7–C9_Å": 1.89, "bonded": "O to 1 Ru (×2); C to 1 Ru (×2)"}, "after": {"eV_against_the_top_on_the_structures_mesh": -0.56, "parting_C7–C9_Å": 2.93, "bonded": "O to 1 Ru (×2); C to 2 Ru; C to 1 Ru"}}, "at_the_top": {"bonds_to_the_slab_Å": {"O6–Ru(s)": [2.04], "C7–Ru(s)": [2.1], "C9–Ru(s)": [2.03], "O14–Ru(s)": [2.08]}, "own_bonds_Å": {"C1–C5": 1.5, "C5–O6": 1.3, "C5–C7": 1.42, "C7–C9": 1.89, "C9–C10": 1.5, "C9–O14": 1.3}, "bader_charge_e": -0.84, "bader_charges_e": {"C1": 0.02, "C5": 0.69, "O6": -1.09, "C7": -0.28, "C9": 0.61, "C10": 0.02, "O14": -1.06}, "work_function_eV": {"clean": 4.87, "with_it": 4.5}, "d_band_centre_of_the_bonded_atoms_when_clean_eV": -1.32, "largest_move_of_a_slab_atom_Å": 0.1, "wavenumbers_cm-1": "376i 43 80 95 107 125 154 197 215 259 318 320 345 435 526 544 585 646 840 888 932 972 980 994 1079 1115 1265 1316 1321 1336 1342 1411 1413 1420 1431 2930 2936 2988 2990 3002 3042 3065", "structure_Å": "C1 0.00 0.00 3.04; H2 0.56 0.88 2.68; H3 0.71 -0.81 3.27; H4 -0.52 0.31 3.97; C5 -1.02 -0.41 2.02; O6 -1.96 0.45 1.78; C7 -1.00 -1.69 1.41; H8 -0.17 -2.35 1.71; C9 -2.51 -2.76 1.76; C10 -3.43 -2.20 2.80; H11 -4.43 -2.62 2.60; H12 -3.12 -2.54 3.80; H13 -3.50 -1.11 2.76; O14 -2.22 -4.02 1.85; Ru(s) -2.66 0.59 -0.12; Ru(s) -2.31 -2.15 -0.17; Ru(s) -1.98 -4.76 -0.08"}}, "run_times": ["a search for a fragment's poses with the learned potential PET-MAD (94 atoms): 1,312 s on 16 vCPUs (Intel Xeon).", "a search for a step's saddles with the learned potential PET-MAD (94 atoms): 1,014 s on 16 vCPUs (Intel Xeon).", "rev-vdW-DF2 search for a saddle and its ends in our DFT code, with the learned potential PET-MAD choosing the steps, 2 runs (94 atoms): 596 to 935 s each on 16 vCPUs (AMD EPYC).", "rev-vdW-DF2 relaxation of a slab in our DFT code (80 atoms): 45 s on 16 vCPUs (AMD EPYC).", "rev-vdW-DF2 single point on a slab in our DFT code, with a search for lower electronic states, 3 runs (80 to 94 atoms): 31 to 458 s each on 16 vCPUs (AMD EPYC).", "r²SCAN+rVV10 single point on a slab in our DFT code, with a search for lower electronic states, 2 runs (80 to 94 atoms): 170 to 348 s each on 16 vCPUs (AMD EPYC, Intel Xeon).", "optB88-vdW single point on a slab in our DFT code, with a search for lower electronic states, 2 runs (80 to 94 atoms): 45 to 218 s each on 16 vCPUs (AMD EPYC, Intel Xeon).", "RPBE single point on a slab in our DFT code, with a search for lower electronic states, 2 runs (80 to 94 atoms): 39 to 109 s each on 16 vCPUs (AMD EPYC, Intel Xeon).", "searches for saddles and their ends with a learned potential, and not DFT (94 atoms): 28 s on one shared H100.", "rev-vdW-DF2 force constants of an adsorbate by finite differences in our DFT code, 3 runs (94 atoms): 538 to 2,162 s each on 16 vCPUs (AMD EPYC, Intel Xeon)."]}